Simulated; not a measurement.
{"formula": "Ag2Ga3Al", "space_group": "C2/m", "property": "Bader charges", "method": {"name": "r²SCAN, with Bader's analysis of the density", "program": "our DFT code", "known_error": "In our tests on over 100 crystals, our DFT code's and VASP's mean charges of an element differed by 0.01 e in the median, and by about 0.3 e at most, in perchlorates, where our DFT code's match a calculation with all the electrons."}, "notes": ["Sites are numbered by element in the order of the structure's list, and are given only where an element's atoms differ by 0.05 e or more.", "A Bader charge is not an oxidation state: in a salt it's usually smaller, and in an alloy it also counts how the atoms share the space.", "Our own script averages the atoms' charges, and gives any maximum of the density on a bond between two like atoms of a non-metal or metalloid to those atoms.", "Electrons between the atoms, as in an electride, count as an atom's unless the density has a maximum there."], "values": {"mean_charges_e": {"Ag": -0.27, "Ga": -0.16, "Al": 1.02}, "charges_of_unlike_sites_e": {"Ga1": -0.18, "Ga2": -0.24, "Ga3": -0.06}, "mean_basin_volumes_Å3": {"Ag": 19.7, "Ga": 18.7, "Al": 12.3}}, "structure": {"cell": {"a": 19.853, "b": 3.373, "c": 6.651, "beta": 104.65}, "sites": [["Ag", "4i", 0.0743, 0, -0.001], ["Ag", "4i", 0.3081, 0, 1.0036], ["Ga", "4i", 0.0313, 0, 0.3441], ["Ga", "4i", 0.2523, 0, 0.3328], ["Ga", "4i", 0.4145, 0, 0.3348], ["Al", "4i", 0.3596, 0, 0.6652]], "relaxed_in": "r²SCAN", "starting_structure": "a calculated one from the Alexandria database"}, "ground_state": {"method": "r²SCAN", "program": "our DFT code", "energy_above_hull_meV_per_atom": 100, "magnetic_order": "none"}, "run_times": {"this_property": ["Our DFT code, r²SCAN single point with Bader charges (12 atoms, 480 k-points): 27 s on 16 vCPUs (Intel Xeon)."]}}